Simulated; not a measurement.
{"formula": "Nb6CrGa", "space_group": "Pm-3", "property": "magnetic ordering temperature, exchange couplings and magnons", "method": {"name": "r²SCAN linear response, with a classical Monte Carlo", "program": "The DFT code and UppASD 6.0.2"}, "notes": ["The spins are turned slightly, with all the electrons free to relax, and the energy is mapped on E = −Σ J e·e over pairs of unit vectors, so a positive J favours parallel spins.", "The Curie–Weiss temperature is much rougher than an ordering temperature, and can have the wrong sign where couplings compete.", "A coupling's neighbours are the number of such pairs that an atom of its first site has, on average.", "The remaining notes are on the crystal's structure and ground state.", "r²SCAN puts the magnetic metals Cr, Fe and Co too low in energy beside many of their compounds, so one that has been made can seem unstable, most of all where that element is among its competing phases.", "r²SCAN can give a metal moments that are too large, or that the real one lacks, and can choose the wrong order."], "caution": "Some of these results are doubtful; see the notes after them.", "structure": {"cell": {"a": 5.158}, "sites": [["Nb", "6f", 0.2448, 0, 0.5], ["Cr", "1a", 0, 0, 0], ["Ga", "1b", 0.5, 0.5, 0.5]], "relaxed_in": "r²SCAN", "starting_structure": "a guess, made by putting other elements into a known structure and scaling its cell"}, "values": {"curie_temperature_K": 841, "mean_field_temperature_K": 1000, "curie_weiss_temperature_K": 1000, "model_keeps_the_order": true, "magnon_bandwidth_meV": 296, "mean_spins_by_hirshfeld_partitioning_μB": {"Cr": 2.43}, "chief_couplings": [{"pair": "Cr–Cr", "distance_Å": 5.16, "neighbours": 6, "J_meV": 27.6}, {"pair": "Cr–Cr", "distance_Å": 7.29, "neighbours": 12, "J_meV": 5.1}, {"pair": "Cr–Cr", "distance_Å": 8.93, "neighbours": 8, "J_meV": -1.0}, {"pair": "Cr–Cr", "distance_Å": 10.32, "neighbours": 6, "J_meV": 1.8}, {"pair": "Cr–Cr", "distance_Å": 11.53, "neighbours": 24, "J_meV": 0.9}]}, "ground_state": {"method": "r²SCAN", "program": "dft", "energy_above_hull_meV_per_atom": 30, "magnetic_order": "ferromagnetic"}, "notes_on_the_results": {"notes": ["In this calculation it is a metal. The moment on Nb (0.25 μB) counts as induced, and not as a spin. Induced moments are by Hirshfeld's partitioning. The spins of Cr are given the atoms' own moments, by Hirshfeld's partitioning, since the DFT code's figure for the moment that turns with each is much smaller, or of the other sign. The magnons depend on that choice, and are rough.", "All of one atom's couplings add up to: Cr +259 meV. The model fades them out between 12 and 24 Å, and each sum is of the faded ones, though the chief couplings are given whole.", "In the model this order is stable against every small turn, so no spiral, canting or other order lies lower.", "The magnons are from linear spin-wave theory without anisotropy, and the stiffness D of ħω = Dq² is 4600 meV Å². That is an exchange stiffness A of 12 pJ/m. The stiffness is for the crystal's own net moment, which is 0.37 times the sum of the model's spins. With the two so far apart, neither stiffness is given as a value. The higher magnons would be broadened by the electrons' spin flips.", "The response is on a k-mesh of 686 points, with a smearing of 0.1 eV.", "A metal's distant couplings converge slowly. In our test on 142 metals of up to 16 atoms, by the force theorem, a k-mesh 1.5 times as fine, with the couplings faded out by 36 Å, changed the mean-field temperature by a median 1%. It changed those stiffnesses and magnon speeds that we would give as values by a median 3%, and one in ten by over 14%, and it reversed the order's stability against small turns in 9 of the metals."]}, "run_times": {"this_property": ["r²SCAN single point (8 atoms, 108 k-points, spin-polarised, light settings): 9 s on 4 vCPUs (AMD EPYC).", "r²SCAN single point with exchange couplings (8 atoms, 686 k-points, spin-polarised): 3.5 min on 4 vCPUs (Intel Xeon).", "UppASD, classical Heisenberg Monte Carlo temperature scan with the model's ground state and spin waves (1 spin and 218 couplings per cell, supercells of some thousands of spins): 3.6 min on 2 vCPUs (AMD EPYC).", "Together these used 22 vCPU-minutes."]}}